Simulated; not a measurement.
{"formula": "CaNi6Al12", "space_group": "R-3m", "property": "Bader charges", "method": {"name": "r²SCAN, with Bader's analysis of the density", "program": "our DFT code", "known_error": "In our tests on over 100 crystals, our DFT code's and VASP's mean charges of an element differed by 0.01 e in the median, and by about 0.3 e at most, in perchlorates, where our DFT code's match a calculation with all the electrons."}, "notes": ["Sites are numbered by element in the order of the structure's list, and are given only where an element's atoms differ by 0.05 e or more.", "A Bader charge is not an oxidation state: in a salt it's usually smaller, and in an alloy it also counts how the atoms share the space.", "Our own script averages the atoms' charges, and gives any maximum of the density on a bond between two like atoms of a non-metal or metalloid to those atoms.", "Electrons between the atoms, as in an electride, count as an atom's unless the density has a maximum there."], "caution": "The crystal's structure or ground state is in some doubt; see the notes after the results.", "values": {"mean_charges_e": {"Ca": 1.39, "Ni": -3.04, "Al": 1.4}, "charges_of_unlike_sites_e": {"Al1": 1.62, "Al2": 1.19}, "mean_basin_volumes_Å3": {"Ca": 15.2, "Ni": 25.8, "Al": 9.6}}, "structure": {"cell": {"a": 10.92, "c": 8.291}, "sites": [["Ca", "3a", 0, 0, 0], ["Ni", "18h", 0.1406, 0.8594, 0.5864], ["Al", "18g", 0.3798, 0, 0.5], ["Al", "18h", 0.0876, 0.9124, 0.3293]], "relaxed_in": "r²SCAN", "starting_structure": "a calculated one from the Alexandria database"}, "ground_state": {"method": "r²SCAN", "program": "our DFT code", "energy_above_hull_meV_per_atom": 116, "magnetic_order": "none"}, "notes_on_the_results": {"notes": ["The remaining notes are on the crystal's structure and ground state.", "The ground state's bands, in r²SCAN, touch or overlap only slightly, and that functional can close a real gap."]}, "run_times": {"this_property": ["Our DFT code, r²SCAN single point with Bader charges (19 atoms, 7×7×7 k-mesh): 35 s on 16 vCPUs (Intel Xeon)."]}}